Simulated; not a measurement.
{"formula": "SrLaAgTe3", "space_group": "Cmcm", "property": "refractive index and optical absorption", "method": {"name": "r²SCAN+rVV10 by independent particles, moved to HSE06's gap, without excitons, local fields, phonons or spin–orbit coupling", "program": "dft", "known_error": "In our tests on 54 crystals with direct gaps over 1.2 eV, it missed the refractive index measured below the gap by 3% on average, while Abbe numbers were about a quarter too high, and absorption near the edge was often only half the measured."}, "notes": ["If p, d or f levels of Te form a band edge, spin–orbit coupling mixes them, which can brighten a weak or forbidden transition, though not one that parity forbids, and can shrink the spread between polarisations. r²SCAN+rVV10 misplaces the f levels of La, so the transitions from or to them are unreliable.", "The onsets share the error of HSE06's gap. In our tests on 80 compounds of Cu or Ag, HSE06 missed the measured gap by 0.35 eV on average, and was usually too narrow.", "Coordinates of k are in the reciprocal axes of the conventional cell.", "The remaining notes are on the crystal's structure and ground state.", "r²SCAN+rVV10 puts Cu's and Ag's filled d levels too high, so such a compound's gap is typically 0.6 to 1.1 eV too narrow, and can close.", "With spin–orbit coupling a gap in r²SCAN+rVV10 is usually too narrow, so it needn't be nearer the real one than the gap without."], "caution": "Some of these results are doubtful; see the notes after them.", "values": {"refractive_index_at_long_wavelengths": 2.8, "electronic_permittivity": 7.85, "refractive_index_at_589_nm": 3.23, "refractive_index_at_589_nm_by_polarisation": {"along a": 3.22, "along b": 3.3, "along c": 3.18}, "birefringence_at_long_wavelengths": 0.025, "birefringence_at_589_nm": 0.117, "abbe_number": null, "onset_of_direct_absorption_at_1_per_μm_eV": 2.02, "onset_above_band_gap_eV": 0.47, "onset_of_direct_absorption_at_10_per_μm_eV": 2.86, "direct_absorption_at_589_nm_per_μm": 1.4, "efficiency_of_an_ideal_solar_cell_0.5_μm_thick_by_direct_absorption_percent": 15.9}, "structure": {"cell": {"a": 4.508, "b": 14.776, "c": 11.766}, "sites": [["Ag", "4c", 0, 0.4744, 0.25], ["Sr", "4c", 0, 0.7579, 0.25], ["La", "4a", 0, 0, 0], ["Te", "4c", 0, 0.0909, 0.25], ["Te", "8f", 0, 0.3536, 0.0668]], "relaxed_in": "r²SCAN+rVV10", "starting_structure": "a calculated one from the Alexandria database"}, "ground_state": {"method": "r²SCAN+rVV10", "program": "dft", "energy_above_hull_meV_per_atom": 15, "magnetic_order": "none"}, "notes_on_the_results": {"notes": ["Every transition is moved up by 0.29 eV, which makes the least direct gap 1.84 eV, as in HSE06. The band gap in HSE06 is 1.55 eV, and without phonons nothing is absorbed between the two.", "The transition across r²SCAN+rVV10's least direct gap, at a point near k = (0, 0.52, 0), is weak: its Kane energy 2|p|²/m is 0.04 eV, as a mean over polarisations (0.00 along a, 0.00 along b and 0.11 along c). The first transition at that point whose mean Kane energy is 1 eV or more lies 1.03 eV higher.", "Some polarisation reaches 1 per μm at 1.96 eV, and at 2.37 eV all of them do, a spread of 0.41 eV. By axis, it is first reached at 1.96 eV along a, 2.04 eV along b and 2.37 eV along c.", "Up to 9 eV, the mean ε₂, smoothed, has peaks of 13 at 3.6 eV and 11 at 4.6 eV.", "Light of 589 nm lies above the direct gap, so the index there is the real part of a complex one, which we haven't tested and which can change fast with the wavelength. The mean index rises by 0.3316 from 656 to 486 nm, for an Abbe number of 6.7, which doesn't count, since the crystal absorbs at or near those wavelengths.", "Sunlight (AM1.5G) offers 27.3 mA/cm² above the band gap of 1.55 eV, of which a film 500 nm thick on a mirror, with no reflection at its front, absorbs 14.0 by direct transitions. With only the radiative loss of a perfect absorber with that gap, a film's efficiency would be 15.9%.", "Spin–orbit coupling, which is left out, narrows the least direct gap by 0.19 eV, and may move the onsets by as much. The absorption at 589 nm could then be much stronger."]}, "run_times": {"this_property": ["HSE06 single point with band energies (12 atoms, 48 k-points, bands at 1 k-point): 29 s on 32 vCPUs (AMD EPYC).", "r²SCAN+rVV10 single point with independent-particle optics, 2 runs (12 atoms, 48 k-points): 43 s (1 k-point for the optics, 58 empty bands) and 10 min (102 empty bands) on 4 vCPUs (AMD EPYC).", "Together these used 59 vCPU-minutes."]}}